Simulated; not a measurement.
{"formula": "Sb2S3", "space_group": "C2/m", "property": "band gap under pressure", "method": {"name": "r²SCAN+rVV10, from cells of slightly less and more volume with the shape and atoms relaxed, at 0 K", "program": "dft", "known_error": "In our tests of r²SCAN on nine mostly stiff crystals without moments, the gap's dE/d ln V was on average 1.0 eV from the measured one and its dE/dP 7 meV per GPa, though a soft crystal's error per GPa can be many times that."}, "notes": ["Its molecules, chains or layers are only weakly bound to one another, so the modulus, and any slope per GPa, is rough.", "The slopes leave out spin–orbit coupling, which can change them.", "The remaining notes are on the crystal's structure and ground state.", "The gap in r²SCAN+rVV10 is typically 20 to 30% too narrow, by our tests."], "caution": "Some of these results are doubtful; see the notes after them.", "structure": {"cell": {"a": 13.762, "b": 3.805, "c": 11.176, "beta": 80.95}, "sites": [["Sb", "4i", 0.1284, 0, 0.4894], ["Sb", "4i", 0.2847, 0, 0.8319], ["S", "4i", 0.1342, 0, 1.0729], ["S", "4i", 0.2925, 0, 0.3682], ["S", "4i", 0.4263, 0, 0.6556]], "relaxed_in": "r²SCAN+rVV10", "starting_structure": "a guess, made by putting other elements into a known structure and scaling its cell"}, "values": {"gap_slope_with_pressure_meV_per_GPa": -379, "gap_slope_with_log_volume_eV": 2.71, "least_direct_gap_slope_with_log_volume_eV": 2.71, "hydrostatic_bulk_modulus_GPa": 7.1}, "measured": ["Measured on Sb2S3 (Pnma): bulk modulus 26.9 GPa (pressure-volume equation of state).", "Measured on Sb2S3 (Pnma): bulk modulus 26.9 GPa.", "Measured on Sb2S3 (Pnma): bulk modulus 27.2 GPa (300 K, synchrotron powder XRD).", "Measured on Sb2S3 (Pnma): pressure slope of the gap -70 meV/GPa."], "ground_state": {"method": "r²SCAN+rVV10", "program": "dft", "energy_above_hull_meV_per_atom": 50, "band_gap_eV": 1.23, "band_gap_with_spin_orbit_eV": 1.19, "magnetic_order": "none"}, "notes_on_the_results": {"notes": ["With 2% less and more volume (steps of 0.02 in ln V), and the shape and atoms relaxed, the pressure changes by +0.16 and −0.13 GPa, which is a bulk modulus of 7.1 GPa. Each 1% of volume changes a by 0.81%, b by 0.04% and c by 0.51%, and the angles too.", "The r²SCAN+rVV10 gap changes by −56 meV when squeezed and by +52 meV when stretched, so dE/d ln V is 2.71 eV and dE/dP is −379.5 meV per GPa.", "The gap stays direct, so the least direct gap has nearly the same slope.", "Its elastic constants give a hydrostatic bulk modulus of 6.6 GPa instead, so the modulus and any slopes are rough.", "The remaining notes are on the crystal's structure and ground state.", "The crystal's relaxation moved far from the starting structure.", "Started from a learned potential's guess instead, DFT relaxes the crystal into another form, with space group C2/m and 26.08 Å³ per atom, which is 12 meV per atom lower.", "The crystal lies 50 meV per atom above another structure of this formula, one from the Materials Project in space group Pnma."]}, "run_times": {"this_property": ["r²SCAN+rVV10 relaxation in a fixed cell, 9 runs (10 atoms, 144 k-points): from 11 s (4 steps) to 24 s (7 steps) on 16 vCPUs (AMD EPYC), summing to 2.7 min.", "r²SCAN+rVV10 single point with band energies (10 atoms, 48 k-points, bands at 38 k-points): 6 s on 16 vCPUs (AMD EPYC).", "r²SCAN+rVV10 single point with band energies, 2 runs (10 atoms, 36 k-points): 13 s (bands at 36 k-points) and 14 s (bands at 38 k-points) on 4 vCPUs (AMD EPYC).", "Together these used 47 vCPU-minutes."]}}